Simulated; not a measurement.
{"step": "N2H4* + Cl* → NH2NH* + HCl*", "face": "Rh(100)", "about": "Part of a network of reactions for the thermal atomic layer deposition of Rh on itself. The slab was cut from the crystal at rev-vdW-DF2's lattice (a = 3.811 Å), and is 7.6 Å thick, with its lowest 60% of atoms held. In rev-vdW-DF2 its surface energy is 14% above that of the lowest face that was tried, (111). In rev-vdW-DF2's tests of this slab with Cl, CO and an adatom, a finer k-mesh than the energies' moved an energy of adsorption by up to 0.01 eV (0.6%), a wider cell (where the site was the same) by 0.007 eV (0.4%), and more held layers by 0.02 eV (1.1%), where the percentages are of those energies' mean size.", "method": "Plane-wave PAW DFT in our DFT code. rev-vdW-DF2 made the structures and vibrations, from starts that learned potentials proposed, and r²SCAN+rVV10, optB88-vdW and RPBE are single points on those structures. optB88-vdW is close kin to rev-vdW-DF2, so their agreement shows little, and RPBE has no dispersion, so it binds large fragments too weakly. A star marks what is adsorbed. Each fragment is alone in its cell on a clean face, where a film that grows is crowded and rough. Energies are electronic, with no zero-point energy unless they say so. The slab is Rh80, with its lowest 48 atoms held, in a cell of 1.16 nm² by 25 Å, with a dipole correction. Its k-mesh is 2×2 shifted for structures and 3×3 for energies, which are extrapolated from a Gaussian smearing of 0.2 eV. Each energy had a search for lower electronic states. rev-vdW-DF2's also tested for a magnet, and the other methods have spin only where it found one. Wavenumbers are with the slab held still, so by the reduced mass the stretch of a bond to one of its atoms is too low, by up to about half where that atom is much the lighter. Reactants and products are each at their lowest found, and apart, from runs that aren't among those timed here. Atoms count as bonded within 1.22 times the sum of their covalent radii plus 0.1 Å, and hollows of different stacking aren't told apart.", "search": "The learned potential PET-MAD began 18 scans and 40 guesses with the bonds half made, and refined the lowest, which it also tried at 24 other places. Another learned potential climbed from 32 copies of the lowest tops. DFT tried 2 of the lowest paths, and a lower one may exist. Moves between sites and conformers are taken to be faster than the step. One calculator jumped between all these structures, which is the likely cause of any warning on its trajectory's energy.", "known_errors": ["Against 15 barriers of small molecules on Ru, Rh, Ir and NiAl, derived from measurements (three are those of functionals that match molecular beams, one of them RPBE), the mean absolute error was 0.41 eV (46% of the mean size) in rev-vdW-DF2, 0.50 (55%) in r²SCAN+rVV10, 0.35 (39%) in optB88-vdW and 0.16 (18%) in RPBE. On average rev-vdW-DF2 put the 7 from the gas 0.56 eV (77%) too low, the 5 splittings on the surface 0.29 eV (31%) too low and the 3 recombinations 0.28 eV (22%) too high. In rev-vdW-DF2, 29 differences between them of over 0.2 eV (0.87 on average) were 58% off, and 86% had the right sign. So rev-vdW-DF2 missed our pass mark (0.2 eV and 25%, with differences under 50% off and 85% right in sign). RPBE met it. Trends between faces are barely tested. No measured case had a halogen, a precursor or a large ligand, or was on Mo or a silicide.", "A random 162 steps were searched again on PET-MAD alone, about three times as hard and from another seed. In rev-vdW-DF2 its top was over 0.1 eV lower (about 14% of a typical barrier) in 24, and that much higher in 11. Only 10 of the lower ones were converged saddles that lead to the products, and those were at most 0.5 eV lower.", "As a test of the program alone, VASP made r²SCAN+rVV10 single points on the same structures for 1099 steps of smaller fragments without spin. Its barriers differed from our DFT code's by a mean 0.004 eV (0.6% of their mean size), and by at most 0.03."], "outcome": "On the lowest proposed path DFT couldn't converge this step's saddle, so the barrier is only an estimate, which may be too high or too low. The top is no stationary point: DFT relaxed it with its reacting coordinates held where PET-MAD's path was highest, and with springs on any other bond within the adsorbate that was about to part. ", "in_rev-vdW-DF2": {"apart": {"N2H4*": "N to 1 Rh (×2)", "Cl*": "Cl to 4 Rh", "NH2NH*": "N to 2 Rh; N to 1 Rh"}, "at_the_top": {"bonds_to_the_slab_Å": {"N1–Rh(s)": [2.1, 2.35], "N4–Rh(s)": [2.14]}, "own_bonds_Å": {"N1–H3": 1.03, "N1–N4": 1.47, "N4–H5": 1.03, "N4–H6": 1.03, "H2–Cl7": 1.39}, "bader_charge_e": -0.3, "bader_charges_e": {"N1": -0.69, "H2": 0.35, "H3": 0.37, "N4": -0.67, "H5": 0.4, "H6": 0.39, "Cl7": -0.45}, "work_function_eV": {"clean": 5.37, "with_it": 4.82}, "d_band_centre_of_the_bonded_atoms_when_clean_eV": -1.69, "largest_move_of_a_slab_atom_Å": 0.1, "wavenumbers_cm-1": "174i 7i 46 176 194 274 304 391 567 586 830 848 887 1082 1192 1306 1529 1633 3216 3296 3355"}}, "notes": ["HCl* has no energy, as it relaxed to Cl* + H*."], "run_times": ["a search for a fragment's poses with the learned potential PET-MAD (86 atoms): 205 s on 16 vCPUs (Intel Xeon).", "a search for a step's saddles with the learned potential PET-MAD (87 atoms): 2,512 s on 16 vCPUs (Intel Xeon).", "rev-vdW-DF2 search for a saddle and its ends in our DFT code, with the learned potential PET-MAD choosing the steps, 2 runs (87 atoms): 979 to 15,143 s each on 16 vCPUs (AMD EPYC, Intel Xeon).", "rev-vdW-DF2 relaxation of a slab in our DFT code (80 atoms): 67 s on 16 vCPUs (Intel Xeon).", "rev-vdW-DF2 single point on a slab in our DFT code, with a search for lower electronic states, 3 runs (80 to 87 atoms): 36 to 509 s each on 16 vCPUs (AMD EPYC).", "r²SCAN+rVV10 single point on a slab in our DFT code, with a search for lower electronic states, 2 runs (80 to 87 atoms): 157 to 254 s each on 16 vCPUs (AMD EPYC).", "optB88-vdW single point on a slab in our DFT code, with a search for lower electronic states, 2 runs (80 to 87 atoms): 68 to 129 s each on 16 vCPUs (AMD EPYC, Intel Xeon).", "RPBE single point on a slab in our DFT code, with a search for lower electronic states, 2 runs (80 to 87 atoms): 72 to 153 s each on 16 vCPUs (Intel Xeon).", "searches for saddles and their ends with a learned potential, and not DFT (87 atoms): 35 s on one shared H100.", "rev-vdW-DF2 force constants of an adsorbate by finite differences in our DFT code, 2 runs (87 atoms): 349 to 423 s each on 16 vCPUs (AMD EPYC)."]}